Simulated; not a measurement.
{"property": "core-level binding energies and their shifts (XPS)", "surface": "bare AlN(10-10)", "species": "NH3 (ammonia), adsorbed whole. Its N is bonded to 1 Al of the surface. It donates 1 hydrogen bond.", "structure_from": "r²SCAN+rVV10 in our DFT code relaxed it, after a search with a learned potential. It's the lowest structure found in which the adsorbate stays whole, and its reactions, which may lead lower, weren't searched for. In that functional it lies at -1.94 eV from the clean slab and the free adsorbate.", "series": ["Core levels after adsorption of the hydrides of C, N, O and F on bare AlN(10-10), changing the element", "Core levels after adsorption of the hydrides of group 15 on bare AlN(10-10), changing the element", "Core levels after adsorption of NHx on bare AlN(10-10), changing the number of H", "Core levels after adsorption of NH3 on the bare nonpolar faces of hexagonal semiconductors, changing the compound", "Core levels after adsorption of NH3 on AlN(10-10), changing how the surface is ended"], "slab": "The slab was cut from the bulk crystal, with 4 bilayers and a bare, relaxed back. The lowest 2 are held. Here its cell has 48 Al, 49 N and 3 H in all, on 0.93 nm², which makes 1.08 of the added species per nm².", "definition": "A binding energy is the energy that takes one electron out of that atom's core shell, with the other electrons relaxed and the nuclei held, as in the main line of an X-ray photoelectron spectrum (XPS). It counts from the clean face's vacuum level, with the substrate's own lines held where they are on the clean face, as spectra are aligned in practice. A measured spectrum counts from the sample's Fermi level, and so lies several eV lower, so it's the distances between the lines here, the substrate's included, that compare with one. A shift is this line less the other, so that a positive one is a higher binding energy. Its initial-state part is the change in the depth of the shell's Kohn–Sham level without a hole, and its final-state part is the rest, which is negative where the hole is better screened. Satellites, multiplets and vibrations are left out.", "method": "Plane-wave PAW DFT in VASP 6.6.1, in r²SCAN, HSE06 and PBEsol, all on that one structure, with a cutoff of 450 eV, real-space projectors, Gaussian smearing of 0.05 eV, the Γ point, and the Coulomb kernel cut off across the vacuum. The PAW files are Al_GW, N_GW and H. Each energy is the difference of two self-consistent total energies, with and without the hole (ΔSCF). The hole is spherical and has no spin, and the rest of the core is frozen. The runs have no spin. The electron leaves the slab. Our own classical correction turns the thin slab, with a hole in every cell, into a thick solid with one hole. It treats the hole as a charge in a layered dielectric (after Komsa and Pasquarello, Phys. Rev. Lett. 110, 095505, 2013), whose permittivity is the slab's own answer to a field in r²SCAN. With a hole the bands' fillings are held, with few or no empty bands, so VASP's warnings of too few bands and of their order are expected. The energy is minimised until a step gains under 3 meV, or for at most 16 steps (twice, if those still gain over 30), in PBEsol from the ground state's orbitals, and then in each other functional from the last one's. That aims at the state which grows out of the ground state, though where the hole pulls an empty level down, electrons can drift into it. Charges are Bader's, from critic2, and count the hole's own. They're only a rough guide to a shift, since a hole makes its atom's basin swell, and the border between two atoms of one element moves easily. So a species' gain of Bader electrons overstates what the hole draws from the slab, most of all where its atom is bonded to the surface. A bond here is a distance within about 0.4 Å of the sum of two covalent radii.", "scale": "The calculation gives only differences, so each functional is made to match one measured line of each element, which no shift depends on: N 1s at 405.52 eV in NH3 gas (as given by Jana and Herbert, 2023); Al 2p3/2 at 72.7 eV from the Fermi level in aluminium (as given by Preobrajenski et al., 2021), with HSE06 made to match r²SCAN on AlCl3 gas instead. ", "known_errors": "Our lab check was on OH, water and small molecules on oxides, half of them on TiO₂. r²SCAN missed 14 measured shifts between two lines of one element in one sample by 0.30 eV on average, or 11% of their mean size (HSE06 by 0.31 eV and PBEsol by 0.29 eV), and by 1.1 at most, and had the right sign in 14 of the 14 of 0.2 eV or more. It missed 4 distances between lines of unlike elements by 0.34 eV on average, or 0.16% (HSE06 by 0.26 eV and PBEsol by 0.53 eV), and by 0.5 at most. That met our own marks. It had no case like this one, with such a species on this sort of substrate, so these values' errors may be larger. The scale of Al is set in a metallic crystal, and carries over to other materials less well. On such scales r²SCAN's binding energies of gases were off from measurements by -0.1 to +0.1 eV for Sn, -1.2 to -0.3 eV for Ti, -1.1 to -0.3 eV for Cr, +0.3 to +0.4 eV for Fe and +0.2 to +0.9 eV for Co (at most 0.3%), and no other element was tested. A distance between such a line and another element's has that error too, and shifts between like compounds should be surer. On the molecules by which we chose the PAW files, r²SCAN's shifts differed on average from those of all-electron PySCF, whose whole core relaxes, by 0.04 eV for N (1%; 8 molecules; 0.02 eV in the final-state part alone) and 0.15 eV for Al (6%; 6 molecules; 0.09 eV in the final-state part alone). In tests on a few insulators and semiconductors, a line moved by 0.03 eV on average and 0.16 at most with the holes twice as far apart, at the same coverage (21 holes, in PBEsol); by 0.03 eV on average and 0.10 at most with a thicker slab (9 holes, in PBEsol); by 0.01 eV on average and 0.08 at most with a finer k-mesh (15 holes, in PBEsol); by 0.03 eV on average and 0.13 at most with a cutoff of 600 eV and exact projectors (9 holes, in r²SCAN). Between our thin slabs of one compound, the distance of the substrate's own lines from each other varies by up to about 0.4 eV (0.7 in SrTiO₃). No shift of a surface species from a free molecule was checked against measurements, and such a one also has the error of the face's vacuum level. The lines are for this coverage, and include the field of the species in the other cells. In three PBEsol tests outside metals, a quarter of the coverage moved a line by 0.14 to 0.37 eV, or 14 to 27% of the species' change to the vacuum level. A line also depends on its structure: bonds 0.02 Å shorter moved one molecule's Hf 4f by 0.22 eV.", "substrate": {"about": "Its own lines are of a hole on one atom near the clean slab's middle, which is only 4 Å under its outermost atoms, moved by their initial-state shifts to the mean of that element's atoms there.", "binding_energy_eV": {"Al 2p3/2": {"r²SCAN": 77.53, "HSE06": 77.4, "PBEsol": 77.48}, "N 1s": {"r²SCAN": 401.11, "HSE06": 401.12, "PBEsol": 401.35}}, "electronic_permittivity_in_the_slab's_middle_in_r²SCAN": 4.4, "change_of_the_vacuum_level_from_the_clean_face's_in_r²SCAN_eV": -0.86}, "lines": [{"line": "N 1s", "atom": "N1", "which_is": "N in NH3, bonded to 3 H, and to Al of the surface", "atoms_like_it_with_itself": 1, "bond_lengths_ang": {"H": [1.02, 1.02, 1.06], "surface Al": [1.99]}, "hydrogen_bonds": ["donated to N, 1.86 Å from the H"], "height_over_the_clean_face's_outermost_heavy_atom_ang": 1.7, "binding_energy_eV": {"r²SCAN": 405.73, "HSE06": 405.75, "PBEsol": 405.66}, "shifts": [{"from": "the substrate's own line", "eV": {"r²SCAN": 4.62, "HSE06": 4.63, "PBEsol": 4.3}, "initial-state_part_in_r²SCAN_eV": 3.02, "final-state_part_in_r²SCAN_eV": 1.6}, {"from": "free NH3's N bonded to 3 H", "eV": {"r²SCAN": 0.21, "HSE06": 0.23, "PBEsol": 0.14}, "initial-state_part_in_r²SCAN_eV": 2.3, "final-state_part_in_r²SCAN_eV": -2.09}], "in_r²SCAN": {"bader_charge_without_and_with_the_hole_e": [-1.44, -1.35], "species'_gain_of_bader_electrons_with_the_hole": 0.22, "correction_for_the_hole's_images_already_included_eV": 3.56}}, {"line": "Al 2p3/2", "atom": "Al2", "which_is": "surface Al bonded to 3 N, and to N of the species", "atoms_like_it_with_itself": 1, "bond_lengths_ang": {"N": [1.79, 1.89, 1.89], "species N": [1.99]}, "height_over_the_clean_face's_outermost_heavy_atom_ang": 0.0, "binding_energy_eV": {"r²SCAN": 77.94, "HSE06": 77.84, "PBEsol": 77.88}, "shifts": [{"from": "the substrate's own line", "eV": {"r²SCAN": 0.41, "HSE06": 0.44, "PBEsol": 0.4}, "initial-state_part_in_r²SCAN_eV": 0.16, "final-state_part_in_r²SCAN_eV": 0.25}], "in_r²SCAN": {"bader_charge_without_and_with_the_hole_e": [2.4, 2.7], "correction_for_the_hole's_images_already_included_eV": 3.25}}], "agreement_of_the_functionals": {"shifts_whose_sign_they_agree_on": 3, "shifts_whose_sign_they_disagree_on": 0, "their_mean_span": "0.16 eV, or 9% of the shifts' mean size"}, "clean_face's_top_atoms'_binding_energies_in_r²SCAN_eV": ["N bonded to 3 Al, 0.0 Å deep: 400.17", "Al bonded to 3 N, 0.2 Å deep: 78.31", "Al bonded to 4 N, 0.8 Å deep: 77.14", "N bonded to 4 Al, 0.8 Å deep: 401.69"], "structure": {"about": "In Å, with z along the outward normal. The atoms with lines are numbered, and the rest of the species and the slab's nearest atoms follow.", "cell_ang": [[10.556, 0.0, 0.0], [-4.685, 8.773, 0.0], [0.0, 0.0, 22.0]], "atoms": ["N1 0.00 0.00 0.00", "Al2 -0.45 0.85 -1.74", "H 0.65 0.52 0.58", "H 0.47 -0.89 -0.33", "H -0.79 -0.25 0.58", "N -1.30 2.43 -1.72", "N 1.06 -1.99 -1.71", "N -1.47 -0.51 -2.57", "N 1.24 0.94 -2.57", "Al -0.59 -2.19 -2.52", "Al 2.15 -0.72 -2.52", "Al -2.92 2.19 -2.50", "Al -0.20 3.64 -2.50", "Al -1.76 0.04 -4.40", "Al 0.95 1.49 -4.40", "Al 2.27 2.33 -1.97", "Al -3.20 -0.59 -1.97", "Al 1.89 -3.54 -1.95", "N -2.67 1.70 -4.38", "N 0.07 3.16 -4.38", "N 1.45 3.87 -1.73", "N -4.02 0.95 -1.73"]}, "run_times": ["the ground state of a slab in VASP, in PBEsol and then r²SCAN and then HSE06, with its answer to a field (100 atoms): 838 s on 16 vCPUs (AMD EPYC).", "a core hole of a slab in VASP, in PBEsol and then r²SCAN and then HSE06, 2 runs (100 atoms): 289 to 313 s each on 16 vCPUs (AMD EPYC)."]}